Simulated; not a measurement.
{"formula": "Zr5Mn4Fe", "space_group": "P4/mmm", "property": "orbital make-up of the electronic states", "method": {"name": "r²SCAN, with Löwdin's projections of the states", "program": "our DFT code", "known_error": "In our tests on 61 crystals, our DFT code and VASP agreed within 0.05 eV on a centre and 1 point on a share nine times in ten, but another choice of orbitals often changes a share by 10 to 60% of itself, and typically moves a centre by 0.1 eV, or by 0.3 for an early metal's d and 0.7 for a metal's p."}, "notes": ["Our DFT code projects the states on free atoms' orbitals, made orthogonal by Löwdin's method, and our own script averages over energy, so counts and shares are approximate.", "A shell's centre is the mean energy of the middle 80% of its filled states, over all its element's atoms, and its marks are the means around their 10% and 90% points. Its count includes its share of the bonds, so a formally empty shell has one too.", "Energies are from the Fermi level, and states are counted down to −12 eV, or −17 for Zr 4d. A shell may have gaps between its marks, so its centre is a mean and needn't be a level. Weight in a distant band can pull a mark far out, and the centre too.", "Densities of states are of both spins, and are converged to about 5%, except beside narrow peaks and in dips. Those at the Fermi level are averaged over about 0.1 eV, so beside a steep edge they take in its tail.", "The rest of the states lies in shells that aren't named, such as most elements' outer s, or in no orbital, as between the atoms. Most metals' empty p shells aren't projected on, so their neighbours' counts and shares take in part of that weight.", "The remaining notes are on the crystal's structure and ground state.", "r²SCAN puts the magnetic metals Cr, Fe and Co too low in energy beside many of their compounds, so one that has been made can seem unstable, most of all where that element is among its competing phases.", "r²SCAN can give a metal moments that are too large, or that the real one lacks, and can choose the wrong order.", "r²SCAN's large moments on Mn made several metals' volumes over 5% too large in our tests."], "caution": "The crystal's structure or ground state is in some doubt; see the notes after the results.", "values": {"filled_shells": {"Zr 4d": {"electrons_per_atom": 3.3, "centre_eV": -1.91, "lower_mark_eV": -3.7, "upper_mark_eV": -0.4}, "Mn 3d": {"electrons_per_atom": 5.6, "centre_eV": -2.85, "lower_mark_eV": -3.7, "upper_mark_eV": -1.0}, "Fe 3d": {"electrons_per_atom": 6.9, "centre_eV": -1.74, "lower_mark_eV": -3.0, "upper_mark_eV": -0.5}}, "states_at_the_fermi_level_per_eV_per_atom": 0.95, "mean_states_per_eV_per_atom_in_ranges_from_the_fermi_level": {"−1.5 to 0 eV": 0.97, "−0.3 to 0 eV": 1.02, "0 to 0.3 eV": 1.13, "0 to 1.5 eV": 1.0}, "shares_at_the_fermi_level_percent": {"Zr 4d": 42, "Mn 3d": 32, "Fe 3d": 7, "the rest": 19}, "states_at_the_fermi_level_per_eV_per_atom_of_its_element": {"Zr 4d": 0.8, "Mn 3d": 0.77, "Fe 3d": 0.62}}, "structure": {"cell": {"a": 3.216, "c": 17.958}, "sites": [["Zr", "1a", 0, 0, 0], ["Zr", "2g", 0, 0, 0.2067], ["Zr", "2g", 0, 0, 0.4122], ["Mn", "2h", 0.5, 0.5, 0.1031], ["Mn", "2h", 0.5, 0.5, 0.3101], ["Fe", "1d", 0.5, 0.5, 0.5]], "relaxed_in": "r²SCAN", "starting_structure": "a guess, made by putting other elements into a known structure and scaling its cell"}, "ground_state": {"method": "r²SCAN", "program": "our DFT code", "energy_above_hull_meV_per_atom": 124, "magnetic_order": "ferrimagnetic", "kind_of_order_is_decided_in_this_method": false}, "notes_on_the_results": {"notes": ["Within 1.5 eV of the Fermi level the density of states, per eV and atom and averaged over about 0.1 eV, is highest (1.32) at +0.30 eV. Within 1.5 eV of the Fermi level it is lowest (0.77) at +1.45 eV.", "The remaining notes are on the crystal's structure and ground state.", "The magnetic order is undecided, since the lowest states are too close to rank with confidence."]}, "run_times": {"this_property": ["Our DFT code, r²SCAN single point with density of states (10 atoms, 363 k-points, 1,600-point k-mesh for the density of states, spin-polarised): 42 s on 16 vCPUs (AMD EPYC)."]}}